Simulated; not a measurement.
{"formula": "C12H12N4O2S", "space_group": "P-1", "property": "orbital make-up of the electronic states", "method": {"name": "r²SCAN+rVV10, with Löwdin's projections of the states", "program": "our DFT code", "known_error": "In our tests on 61 crystals, our DFT code and VASP agreed within 0.05 eV on a centre and 1 point on a share nine times in ten, but another choice of orbitals often changes a share by 10 to 60% of itself, and typically moves a centre by 0.1 eV, or by 0.3 for an early metal's d and 0.7 for a metal's p."}, "notes": ["Our DFT code projects the states on free atoms' orbitals, made orthogonal by Löwdin's method, and our own script averages over energy, so counts and shares are approximate.", "A shell's centre is the mean energy of the middle 80% of its filled states, over all its element's atoms, and its marks are the means around their 10% and 90% points. Its count includes its share of the bonds, so a formally empty shell has one too.", "What a shell has below the lowest energy that is counted, as in the 2s bands of N, O and F, is left out, so its count can be short.", "Energies are from the valence-band top, and states are counted down to −12 eV. A shell may have gaps between its marks, so its centre is a mean and needn't be a level. Weight in a distant band can pull a mark far out, and the centre too.", "The shares of the highest filled and the lowest empty state are means over any states that are degenerate with them. Those within 0.3 eV can differ, since a flatter band nearby can outweigh that state.", "The rest of the states lies in shells that aren't named, such as most elements' outer s, or in no orbital, as between the atoms.", "The remaining notes are on the crystal's structure and ground state.", "In a crystal of molecules, the gap in r²SCAN+rVV10 was typically 35 to 45% narrower than by G₀W₀ in our tests."], "values": {"filled_shells": {"C 2p": {"electrons_per_atom": 2.8, "centre_eV": -4.82, "lower_mark_eV": -9.3, "upper_mark_eV": -1.1}, "H 1s": {"electrons_per_atom": 0.7, "centre_eV": -5.4, "lower_mark_eV": -10.0, "upper_mark_eV": -2.7}, "O 2p": {"electrons_per_atom": 4.4, "centre_eV": -3.47, "lower_mark_eV": -8.3, "upper_mark_eV": -1.0}, "N 2p": {"electrons_per_atom": 3.2, "centre_eV": -4.47, "lower_mark_eV": -9.2, "upper_mark_eV": -0.3}, "S 3p": {"electrons_per_atom": 3.8, "centre_eV": -2.43, "lower_mark_eV": -6.4, "upper_mark_eV": -0.1}}, "shares_within_0.3_eV_of_the_valence_band_top_percent": {"N 2p": 34, "S 3p": 33, "C 2p": 19, "O 2p": 8, "H 1s": 4, "the rest": 2}, "shares_within_0.3_eV_of_the_conduction_band_bottom_percent": {"C 2p": 36, "O 2p": 29, "N 2p": 24, "S 3p": 7, "H 1s": 1, "the rest": 3}, "shares_of_the_highest_filled_state_percent": {"S 3p": 56, "N 2p": 28, "C 2p": 8, "O 2p": 3, "H 1s": 3, "the rest": 1}, "shares_of_the_lowest_empty_state_percent": {"C 2p": 36, "O 2p": 28, "N 2p": 23, "S 3p": 9, "H 1s": 1, "the rest": 3}}, "structure": {"cell": {"a": 5.059, "b": 10.549, "c": 11.454, "alpha": 108.1, "beta": 96.97, "gamma": 87.97}, "sites": [["C", "2i", 0.0157, 0.1831, 0.117], ["C", "2i", -0.008, 0.8741, 0.7845], ["C", "2i", 0.0304, 0.4631, 0.6569], ["C", "2i", 0.0646, 0.3853, 0.7359], ["C", "2i", 0.1588, 0.7827, 0.0785], ["C", "2i", 0.2076, 0.1679, 0.3184], ["C", "2i", 0.2121, 0.5628, 0.6686], ["C", "2i", 0.2806, 0.4087, 0.8275], ["C", "2i", 0.377, 0.3068, 0.2269], ["C", "2i", 0.4285, 0.5877, 0.7611], ["C", "2i", 0.461, 0.5096, 0.8405], ["C", "2i", 0.501, 0.2034, 0.5414], ["H", "2i", -0.0304, 0.799, 0.1172], ["H", "2i", 0.0757, 0.6939, 0.2748], ["H", "2i", 0.1404, 0.5532, 0.4129], ["H", "2i", 0.1878, 0.6751, 0.0409], ["H", "2i", 0.1875, 0.6246, 0.6083], ["H", "2i", 0.3094, 0.9098, 0.9889], ["H", "2i", 0.3201, 0.8266, 0.1504], ["H", "2i", 0.3097, 0.3476, 0.8886], ["H", "2i", 0.3165, 0.8253, 0.5017], ["H", "2i", 0.3682, 0.472, 0.0896], ["H", "2i", 0.4657, 0.3101, 0.5618], ["H", "2i", 0.511, 0.1747, 0.6255], ["O", "2i", 0.1864, 0.0109, 0.7], ["O", "2i", 0.3669, 0.9982, 0.8777], ["N", "2i", 0.16, 0.8464, 0.9838], ["N", "2i", 0.2051, 0.2724, 0.1252], ["N", "2i", 0.1903, 0.9643, 0.7872], ["N", "2i", 0.3895, 0.2575, 0.3222], ["S", "2i", 0.2209, 0.11, 0.4455]], "relaxed_in": "r²SCAN+rVV10", "starting_structure": "a measured one from the Crystallography Open Database"}, "ground_state": {"method": "r²SCAN+rVV10", "program": "our DFT code", "energy_above_hull_meV_per_atom": 294, "magnetic_order": "none"}, "notes_on_the_results": {"notes": ["The remaining notes are on the crystal's structure and ground state.", "Its volume ends 9% smaller than in the measured structure from which it began. The calculation leaves out thermal and zero-point expansion."]}, "run_times": {"this_property": ["Our DFT code, r²SCAN+rVV10 single point with density of states (62 atoms, 45 k-points, 330-point k-mesh for the density of states): 2.6 min on 16 vCPUs (AMD EPYC)."]}}